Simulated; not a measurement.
{"formula": "CsHoW2O8", "space_group": "P-3m1", "property": "relaxed structure and formation energy", "method": {"name": "r²SCAN", "program": "our DFT code", "known_error": "On compounds of trivalent lanthanides with 4f in the core in our tests, it missed measured volumes by 1.5% and five formation enthalpies by 0.1 eV per atom on average. Its competing phases and elements may have used any of our builds. Put on one zero, their energies agreed within 0.13 meV per atom in nine of ten, but about one magnetic run in fifty ended in another state."}, "notes": ["The values with spin–orbit coupling rest on a further run, with no atom moved. All the others leave it out. In our tests on six compounds, our DFT code and VASP differed by 0.01 eV per atom on average in the coupling's effect on the formation energy.", "The hull is built from a list of measured and predicted phases of these elements, in the same method. Most of those were relaxed by a learned potential and then loosely by DFT, which in a few left the potential's cell as it was.", "A label such as O1 counts that element's sites, in the structure's order.", "The formation energy is relative to bcc Cs, hcp Ho (taken without spin, though weak 5d moments would lower that metal by about 20 meV per atom in r²SCAN with 4f frozen), bcc W and O₂ molecules.", "Ho is calculated as trivalent, with its 4f electrons held in the core, so their moment and levels are left out. Its PAW file is pslibrary's, regenerated with an added f projector that was set by agreement with VASP.", "Holding 4f in the core leaves false steps in formation energy from one lanthanide to the next. In our tests against measurement, and relative to La₂O₃, the sesquioxides in plain r²SCAN are bound too weakly by 0.4 eV for each Pr, 0.25 for Nd and 0.1 for Sm, and too strongly by up to 0.1 for Tb to Er and 0.2 for Tm. Gd's and Lu's, with 4f in the valence, are 0.15 and 0.2 too weak on that scale. The steps are smaller in alloys. The energy above the hull mostly cancels these steps. A frozen 4f shell overstates the lanthanides' contraction. In our r²SCAN tests against measured cells, insulators' volumes were typically 2% too large with Pr or Nd and 1 to 2% too small with Dy to Tm, against 0.5% too large with Y, La or Lu.", "The gap in r²SCAN is usually too narrow, but the 4f levels that are left out, above all Pr's and Tb's, can really lie inside a wide gap, and make the real one narrower still.", "With spin–orbit coupling a gap in r²SCAN is usually too narrow, so it needn't be nearer the real one than the gap without.", "Its values with spin–orbit coupling are our DFT code's without it, plus the changes that VASP finds in r²SCAN, since our DFT code can't add it with our PAW files that hold 4f electrons in the core."], "structure": {"cell": {"a": 6.013, "c": 8.182}, "sites": [["Cs", "1a", 0, 0, 0], ["Ho", "1b", 0, 0, 0.5], ["W", "2d", "1/3", "2/3", 0.266], ["O", "2d", "1/3", "2/3", 0.0536], ["O", "6i", 0.1704, 0.8296, 0.3356]], "relaxed_in": "r²SCAN", "before_relaxation": {"source": "a calculated one from the Open Quantum Materials Database", "space_group": "P-3m1", "cell": {"a": 5.981, "c": 7.948}, "sites": [["Cs", "1a", 0, 0, 0], ["Ho", "1b", 0, 0, 0.5], ["W", "2d", "1/3", "2/3", 0.2559], ["O", "2d", "1/3", "2/3", 0.0341], ["O", "6i", 0.1686, 0.8314, 0.3288]]}}, "values": {"formation_energy_eV_per_atom": -2.749, "energy_above_hull_meV_per_atom": 14, "band_gap_eV": 5.13, "gap_is_direct": false, "least_direct_gap_eV": 5.24, "density_g_per_cm3": 5.14, "volume_Å3_per_atom": 21.35, "magnetic_order_without_4f_moments": "none", "formation_energy_with_spin_orbit_eV_per_atom": -2.729, "band_gap_with_spin_orbit_eV": 5.02, "least_direct_gap_with_spin_orbit_eV": 5.11, "dimensions_of_bonding": 3, "is_polar": false, "nearest_neighbours_Å": {"W–O": 1.74, "Ho–O": 2.23, "Cs–O": 3.27}, "neighbours": {"Cs": "12 O (6 at 3.27 and 6 at 3.50 Å)", "Ho": "6 O at 2.23 Å [HoO₆ octahedron]", "W": "4 O (1 at 1.74 and 3 at 1.79 Å) [WO₄ tetrahedron]", "O1": "1 W at 1.74 Å and 3 Cs at 3.50 Å", "O2": "1 W at 1.79 Å, 1 Ho at 2.23 Å and 1 Cs at 3.27 Å"}, "shortest_distances_of_other_pairs_Å": {"Ho–W": 3.96}, "lowest_mixture_of_other_formulas": [{"formula": "Cs6W11O36", "space_group": "R-3c", "share_of_atoms": 0.552, "formation_energy_eV_per_atom": -2.405}, {"formula": "Ho2WO6", "space_group": "P2/c", "share_of_atoms": 0.375, "formation_energy_eV_per_atom": -3.364, "structure_is_from": "the Materials Project"}, {"formula": "Cs2WO4", "space_group": "Pnma", "share_of_atoms": 0.073, "formation_energy_eV_per_atom": -2.377, "structure_is_from": "the Materials Project"}], "energy_above_that_mixture_meV_per_atom": 14}, "notes_on_the_results": {"notes": ["DFT reaches this structure both by itself and after a learned potential has taken the relaxation's first steps. No distortion of lower symmetry was looked for, except any that an order of spins or orbitals brings, so the crystal may be unstable against one.", "Through its 6 O, Ho shares corners with 6 W. Through its 4 O, W shares corners with 3 Ho. That count leaves out Cs.", "Another structure of this formula, one from the Materials Project in space group C2/c, lies 13 meV per atom below the crystal. That structure has a formation energy of −2.761 eV per atom and 13.6 Å³ per atom, and is listed with 24 atoms in its primitive cell. On its own mesh of k-points, that structure's gap is 3.9 eV in r²SCAN.", "The relaxed crystal is itself among the listed phases, one built by analogy with a form of CsTmW₂O₈.", "No moments survive from a start with parallel spins.", "The band gap is indirect, from M to Γ. The least direct gap lies at Γ.", "In VASP's r²SCAN, the gap with spin–orbit coupling is 5.02 eV, against 5.13 eV without it. Its band edges weren't searched for again with spin–orbit coupling, so its gap with that may be too wide."]}, "run_times": {"relaxation_and_ground_state": ["The learned potential PET-OMat, first guess at the structure, which DFT may not use (12 atoms): 14 s on 4 vCPUs (AMD EPYC).", "Our DFT code, r²SCAN single point, 3 runs (12 atoms): from 11 s (36 k-points, spin-polarised) to 16 s (144 k-points) on 4 vCPUs (Intel Xeon), summing to 41 s.", "Our DFT code, r²SCAN relaxation, 2 runs (12 atoms, 36 k-points): 20 s (6 steps) and 22 s (7 steps) on 4 vCPUs (Intel Xeon).", "Our DFT code, r²SCAN single point with band energies, 2 runs (12 atoms, 36 k-points): 13 s (bands at 22 k-points) and 19 s (bands at 46 k-points) on 4 vCPUs (Intel Xeon)."]}}